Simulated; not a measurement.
{"formula": "La5In2Si2", "space_group": "Cmce", "property": "relaxed structure and formation energy", "method": {"name": "r²SCAN", "program": "dft", "known_error": "On alloys and other crystals with few anions or none in our tests, it missed measured formation enthalpies by 0.05 eV per atom and volumes by 1.5% on average. Its competing phases and elements may have used any of our builds. Put on one zero, their energies agreed within 0.13 meV per atom in nine of ten, but about one magnetic run in fifty ended in another state."}, "notes": ["A learned potential took the relaxation's first steps, and DFT finished it. No distortion of lower symmetry was looked for, except any that an order of spins or orbitals brings, so the crystal may be unstable against one.", "The hull is built from a list of measured and predicted phases of these elements, in the same method. Most of those were relaxed by a learned potential and then loosely by DFT, which in a few left the potential's cell as it was.", "The states at the Fermi level are averaged over about 0.1 eV.", "A label such as La1 counts that element's sites, in the structure's order.", "The formation energy is relative to double hcp La, tetragonal In and diamond Si.", "Our list of phases has no other structure of this formula, so none was compared.", "r²SCAN can give a metal moments that are too large, or that the real one lacks, and can choose the wrong order."], "structure": {"cell": {"a": 16.592, "b": 8.081, "c": 8.176}, "sites": [["La", "4a", 0, 0, 0], ["La", "16g", 0.1276, 0.191, 0.3188], ["In", "8d", 0.2203, 0, 0], ["Si", "8f", 0, 0.1056, 0.6092]], "relaxed_in": "r²SCAN", "before_relaxation": {"source": "a calculated one from the Alexandria database", "space_group": "Cmce", "cell": {"a": 16.726, "b": 7.997, "c": 8.095}, "sites": [["La", "4a", 0, 0, 0], ["La", "16g", 0.1256, 0.1929, 0.3165], ["In", "8d", 0.2235, 0, 0], ["Si", "8f", 0, 0.107, 0.6109]]}}, "values": {"formation_energy_eV_per_atom": -0.64, "energy_above_hull_meV_per_atom": 56, "cohesive_energy_eV_per_atom": 4.39, "band_gap_eV": 0.0, "states_at_fermi_level_per_eV_per_atom": 0.89, "unenhanced_sommerfeld_coefficient_mJ_per_K2_per_mol_of_atoms": 2.11, "density_g_per_cm3": 5.94, "volume_Å3_per_atom": 30.45, "magnetic_order": "antiferromagnetic", "kind_of_order_is_decided_in_this_method": true, "net_moment_μB_per_formula_unit": 0.0, "dimensions_of_bonding": 3, "is_polar": false, "nearest_neighbours_Å": {"Si–Si": 2.47, "La–Si": 3.18, "La–In": 3.29}, "neighbours": {"La1": "4 Si at 3.31 Å, 8 La (4 at 3.59 and 4 at 3.70 Å) and 2 In at 3.66 Å", "La2": "3 Si (1 at 3.18 and 2 at 3.25 Å), 3 In (1 at 3.29, 1 at 3.31 and 1 at 3.40 Å) and 2 La at 3.59 and 3.70 Å", "In": "7 La at 3.29 to 3.66 Å", "Si": "1 Si at 2.47 Å and 8 La (2 at 3.18, 4 at 3.25 and 2 at 3.31 Å)"}, "lowest_mixture_of_other_formulas": [{"formula": "La4Si3", "space_group": "I-43d", "share_of_atoms": 0.389, "formation_energy_eV_per_atom": -0.762, "structure_is_by_analogy": true}, {"formula": "LaIn", "space_group": "I4/mmm", "share_of_atoms": 0.333, "formation_energy_eV_per_atom": -0.66, "structure_is_from": "our own calculations"}, {"formula": "La3InSi", "space_group": "Fmm2", "share_of_atoms": 0.278, "formation_energy_eV_per_atom": -0.649, "structure_is_by_analogy": true}], "energy_above_that_mixture_meV_per_atom": 56}, "run_times": {"relaxation_and_ground_state": ["The learned potential PET-MAD, first guess at the structure, which DFT may not use (18 atoms): 16 s on 4 vCPUs (AMD EPYC).", "r²SCAN single point, 2 runs (18 atoms): 27 s (90 k-points, light settings) and 44 s (3×3×3 k-mesh, spin-polarised) on 4 vCPUs (Intel Xeon).", "r²SCAN single point, 12 runs (spin-polarised): from 14 s (18 atoms, 90 k-points, light settings) to 3.0 min (36 atoms, 72 k-points, light settings) on 16 vCPUs, summing to 13 min.", "r²SCAN relaxation (18 atoms, 90 k-points, spin-polarised, 5 steps): 52 s on 16 vCPUs (AMD EPYC).", "r²SCAN single point with band energies (36 atoms, 100 k-points, bands at 75 k-points, spin-polarised): 2.3 min on 16 vCPUs (AMD EPYC).", "Together these used 4.3 vCPU-hours."]}}